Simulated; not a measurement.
{"formula": "CaNiRuGa2", "space_group": "I-4m2", "property": "orbital make-up of the electronic states", "method": {"name": "r²SCAN, with Löwdin's projections of the states", "program": "our DFT code", "known_error": "In our tests on 61 crystals, our DFT code and VASP agreed within 0.05 eV on a centre and 1 point on a share nine times in ten, but another choice of orbitals often changes a share by 10 to 60% of itself, and typically moves a centre by 0.1 eV, or by 0.3 for an early metal's d and 0.7 for a metal's p."}, "notes": ["Our DFT code projects the states on free atoms' orbitals, made orthogonal by Löwdin's method, and our own script averages over energy, so counts and shares are approximate.", "A shell's centre is the mean energy of the middle 80% of its filled states, over all its element's atoms, and its marks are the means around their 10% and 90% points. Its count includes its share of the bonds, so a formally empty shell has one too.", "Energies are from the Fermi level, and states are counted down to −12 eV, or −17 for Ga 4s and Ga 4p. A shell may have gaps between its marks, so its centre is a mean and needn't be a level. Weight in a distant band can pull a mark far out, and the centre too.", "Densities of states are of both spins, and are converged to about 5%, except beside narrow peaks and in dips. Those at the Fermi level are averaged over about 0.1 eV, so beside a steep edge they take in its tail.", "The rest of the states lies in shells that aren't named, such as most elements' outer s, or in no orbital, as between the atoms. Most metals' empty p shells aren't projected on, so their neighbours' counts and shares take in part of that weight.", "The empty d shell of Ca is projected on for the shares, and not for the counts.", "The d shell of Ca is wide enough to take in part of the neighbours' states, so its weight at the Fermi level can be too high."], "values": {"filled_shells": {"Ni 3d": {"electrons_per_atom": 8.9, "centre_eV": -1.66, "lower_mark_eV": -2.9, "upper_mark_eV": -0.9}, "Ru 4d": {"electrons_per_atom": 7.6, "centre_eV": -2.04, "lower_mark_eV": -4.1, "upper_mark_eV": -0.8}, "Ga 4s": {"electrons_per_atom": 1.3, "centre_eV": -6.79, "lower_mark_eV": -8.4, "upper_mark_eV": -3.2}, "Ga 4p": {"electrons_per_atom": 2.5, "centre_eV": -2.7, "lower_mark_eV": -5.6, "upper_mark_eV": -0.8}}, "states_at_the_fermi_level_per_eV_per_atom": 0.25, "mean_states_per_eV_per_atom_in_ranges_from_the_fermi_level": {"−1.5 to 0 eV": 1.06, "−0.3 to 0 eV": 0.23, "0 to 0.3 eV": 0.37, "0 to 1.5 eV": 0.5}, "shares_at_the_fermi_level_percent": {"Ga 4p": 41, "Ru 4d": 25, "Ni 3d": 14, "Ca 3d": 11, "Ga 4s": 2, "the rest": 6}, "states_at_the_fermi_level_per_eV_per_atom_of_its_element": {"Ca 3d": 0.14, "Ni 3d": 0.18, "Ru 4d": 0.32, "Ga 4s": 0.016, "Ga 4p": 0.26}}, "structure": {"cell": {"a": 4.165, "c": 10.066}, "sites": [["Ca", "2a", 0, 0, 0], ["Ni", "2c", 0, 0.5, 0.25], ["Ru", "2d", 0, 0.5, 0.75], ["Ga", "4e", 0, 0, 0.3683]], "relaxed_in": "r²SCAN", "starting_structure": "a calculated one from the Alexandria database"}, "ground_state": {"method": "r²SCAN", "program": "our DFT code", "energy_above_hull_meV_per_atom": 21, "magnetic_order": "none"}, "notes_on_the_results": {"notes": ["Within 1.5 eV of the Fermi level the density of states, per eV and atom and averaged over about 0.1 eV, is highest (1.91) at −1.35 eV. It stays above half of that from −2.53 to −0.68 eV, which reaches beyond those 1.5 eV. Within 1.5 eV of the Fermi level it is lowest (0.23) at −0.10 eV."]}, "run_times": {"this_property": ["Our DFT code, r²SCAN single point with density of states, 2 runs (5 atoms, 9×9×9 k-mesh, 17×17×17 k-mesh for the density of states): 61 to 62 s each on 4 vCPUs (AMD EPYC).", "Of these, the runs added for the analysis of the shells (methods run: r²SCAN) used 4.1 vCPU-minutes.", "Of these, the runs added for the analysis of the Fermi level (methods run: r²SCAN) used 4.1 vCPU-minutes.", "A calculation may also rest on runs that weren't added for it."]}}